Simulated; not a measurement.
{"formula": "FeF2", "space_group": "P4_2/mnm", "property": "lattice thermal conductivity", "of": {"temperature_K": 600}, "method": {"name": "the phonons' Boltzmann equation with three-phonon, four-phonon and isotope scattering but none by spins, and wave-like tunnelling between branches, on forces from r²SCAN+U", "program": "The DFT code, phono3py 4.13 and FourPhonon 1.3, with our own scripts for the force constants", "known_error": "In our tests near 300 K, some in PBEsol, crystals that were too anharmonic for this method or had imaginary modes came out at 0.3 to 4 times the measured value."}, "notes": ["The forces are those of the antiferromagnetic state that was calculated, at 0 K. Heat that the spins carry is left out, and so is their scattering of phonons. That scattering would lower the lattice's part, above all where the spins are disordered. In our test at 300 K, MnF₂, MnO and MnTe, and NiO and Fe₂O₃ with a U, came out at 0.7 to 1.4 times their measured conductivities, but Cr₂O₃ at 3.4 times.", "Wavevectors q are in the reciprocal axes of the conventional cell.", "The remaining notes are on the crystal's structure and ground state.", "In our tests on five chlorides and bromides, the gap in r²SCAN with a U was up to 1.5 eV too narrow. We have tested no fluoride, whose gap may be several eV too narrow.", "r²SCAN+U can choose the wrong magnetic order, or give one to a crystal that really has none."], "caution": "Some of these results are doubtful; see the notes after them.", "values": {"conductivity_W_per_m_K": null}, "structure": {"cell": {"a": 4.705, "c": 3.322}, "sites": [["Fe", "2a", 0, 0, 0], ["F", "4f", 0.3006, 0.3006, 0]], "relaxed_in": "r²SCAN+U (U = 2.5 eV on Fe)", "starting_structure": "a measured one from the Crystallography Open Database"}, "ground_state": {"method": "r²SCAN+U", "program": "dft", "energy_above_hull_meV_per_atom": 0, "magnetic_order": "antiferromagnetic"}, "notes_on_the_results": {"notes": ["The conductivity isn't settled, since in displacements as large as thermal motion's at 600 K the cubic forces are 31.9% of the harmonic ones, and we trust force constants of the lattice at rest only up to 30%. Its phonons' widths are on average 6.4% of their frequencies. The fitted force constants give no imaginary phonon.", "The solution itself came to 4.14 W/(m K), as a mean over directions. That and the figures below may be far off, and count as no values. In our tests, crystals that were too anharmonic mostly came out at 0.4 to 0.9 times their measured conductivities, but CuI at 4 times. The force constants were fitted to the forces in 108 randomly displaced supercells, with Born charges found by perturbation theory with PBEsol+U, on the crystal as relaxed in that, with a U of 3.5 eV on Fe.", "By direction, the solution came to 3.65 W/(m K) in the plane of a and b, and 5.12 along c.", "The heat capacity is 3.25 MJ/(m³ K). In displacements as large as classical thermal motion's, the cubic forces are 32% of the harmonic ones. The strongest bonds set that figure, which says little of a loosely held atom. Over all the modes, most of which carry little heat, the phonons' widths are on average 6.4% of their frequencies. Four-phonon collisions make 24% of the scattering of those that carry the heat.", "Half of the heat is carried by phonons below 89 cm⁻¹, and nine tenths below 213, in a spectrum that reaches 532. Half is carried by free paths of over 6.3 nm, in modes that hold 3.1% of the heat capacity. Half is carried by phonons that are faster than 2.8 km/s, and half by those that live longer than 1.9 ps. These medians follow whichever modes still carry the heat, so more scattering can raise them.", "By frequency, in steps of 50 cm⁻¹ from zero, the shares of the heat are 25, 33, 19, 12, 5 and 4%, with 3% above 300. By branch, counted from the lowest at each wavevector, the first 6 carry 31, 22, 10, 10, 4 and 3%, and the other 12 together 19%.", "These are the 8 modes with the largest shares of the heat on this mesh of 2,057 wavevectors, each with its number of equivalent wavevectors, its frequency, speed and lifetime, and their joint share: branch 1 at q = (1/11, 0, 1/17), ×8, 23 cm⁻¹, 2.6 km/s, 41 ps, 2.6%; branch 3 at q = (0, 0, 1/17), ×2, 38 cm⁻¹, 6.4 km/s, 19 ps, 1.9%; branch 3 at q = (1/11, 0, 0), ×4, 34 cm⁻¹, 5.3 km/s, 12 ps, 1.9%; branch 3 at q = (1/11, 0, 1/17), ×8, 52 cm⁻¹, 6.0 km/s, 4.9 ps, 1.6%; branch 1 at q = (2/11, 1/11, 0), ×8, 38 cm⁻¹, 5.0 km/s, 8.3 ps, 1.6%; branch 1 at q = (1/11, 0, 0), ×4, 18 cm⁻¹, 2.8 km/s, 33 ps, 1.5%; branch 2 at q = (1/11, 0, 1/17), ×8, 33 cm⁻¹, 3.9 km/s, 11 ps, 1.5%; branch 2 at q = (1/11, 0, 0), ×4, 28 cm⁻¹, 4.3 km/s, 14 ps, 1.4%. The modes nearest Γ also stand for the longer waves that the mesh misses, so their shares, and those of the lowest frequencies, depend on the mesh. The four-phonon rates are sampled at random, so the lifetime and share of a mode that is scattered mostly that way can be far off.", "It would be 33% higher without four-phonon scattering, the same with one isotope of each element, and 1% higher by relaxation times. Tunnelling between modes gives 11% of it, or 0.45 W/(m K), which is left out of the shares of the heat above. Our own correction for the longest sound waves, which phono3py's mesh samples poorly, gives 6% of the conductivity. In grains of 100 nm, whose walls scatter every phonon, it is 3.62 W/(m K), or 87% as much. Of the heat in those grains, tunnelling aside, half is carried below 98 cm⁻¹ and nine tenths below 235, and the lowest three branches carry 59%. With the bulk crystal's tunnelling, the conductivity within such a grain is 3.19 W/(m K) along a, 3.19 along b and 4.49 along c. Tunnelling isn't calculated again for the mean values without four-phonon scattering, with one isotope of each element and in grains, but is held at 0.45 W/(m K).", "By the fitted force constants, the lowest optical mode at Γ is 66 cm⁻¹, moving the atoms mostly perpendicular to c, with 100% of its kinetic energy on F; and the lowest mode of the waves that double the cell, at M, is 69 cm⁻¹, moving the atoms mostly perpendicular to c, with 79% of its kinetic energy on Fe and 21% on F.", "At 600 K its phonons are strongly damped. Heat then also shifts their frequencies, which is left out, and can change the value by a third or more.", "A separate calculation of its harmonic spectrum, by frozen waves, found no imaginary mode at its own wavevectors.", "The remaining notes are on the crystal's structure and ground state.", "Only estimates put some other structures of this formula higher, so one may still be lower. They rest partly on a stored DFT result in the DFT code's r²SCAN+U+rVV10, shifted by a fit to the scale of the DFT code's r²SCAN+U, and partly on a structure that a learned potential relaxed, and DFT didn't."]}, "run_times": {"this_property": ["Drawing of randomly displaced supercells: 1 s on 4 vCPUs (AMD EPYC).", "r²SCAN+U single point, 110 runs (spin-polarised): from 22 s (18 atoms, 12 k-points) to 88 s (30 atoms, 12 k-points) on 4 vCPUs (AMD EPYC), summing to 91 min.", "r²SCAN+U single point, 2 runs (30 atoms, 16 k-points, spin-polarised): 19 to 30 s each on 16 vCPUs (AMD EPYC).", "PBEsol+U single point, 5 runs (6 atoms, spin-polarised): from 3 s (175 k-points) to 6 s (504 k-points) on 4 vCPUs (AMD EPYC), summing to 20 s.", "PBEsol+U search for the lowest filling of the orbitals, 2 runs (6 atoms, 45 k-points, spin-polarised, light settings): 2 to 4 s each on 4 vCPUs (AMD EPYC).", "PBEsol+U relaxation (6 atoms, 175 k-points, spin-polarised, 5 steps): 6 s on 4 vCPUs (AMD EPYC).", "PBEsol+U single point with band energies, 2 runs (6 atoms, 504 k-points, spin-polarised): 8 s (bands at 142 k-points) and 11 s (bands at 12 k-points) on 4 vCPUs (AMD EPYC).", "PBEsol+U DFPT permittivity and Born charges with their ground state (6 atoms, 200 k-points, 800-point k-mesh for the field's response in a reduced basis, 1,200-point k-mesh for the sum of the electric susceptibility, spin-polarised): 68 s on 16 vCPUs (AMD EPYC).", "phono3py and FourPhonon, phonon Boltzmann transport with three-phonon scattering and randomly sampled four-phonon processes, after a fit of force constants to given forces (6 atoms, 2,057 three-phonon q-points): 3.1 min on 16 vCPUs (Intel Xeon).", "Together these used 7.5 vCPU-hours."]}}